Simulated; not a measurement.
{"formula": "Rb2NaYF6", "space_group": "Fm-3m", "property": "infrared spectrum", "method": {"name": "r²SCAN, from the harmonic vibrations at Γ and the Born charges", "program": "dft", "known_error": "In our tests of r²SCAN on 200 measured infrared and Raman lines of 41 crystals, half of the frequencies were within 1.6% and nine in ten within 7%, soft ones worst, but no intensity was compared with a measurement."}, "notes": ["By symmetry, the optical modes are A1g + Eg + 2T2g, seen in Raman spectra alone; 4T1u, seen in infrared spectra alone; and T1g + T2u, seen in neither.", "Only a few kinds of bond are examined in naming a mode's motion, so it may also stretch others.", "The lines are at their harmonic, transverse frequencies, and a negative one is imaginary. Stability away from Γ wasn't calculated. Intensities are areas, averaged over directions and for a mole of the formula as it's written. A relative one has the largest as 100, and is null where symmetry forbids the line. Only the main shares of the kinetic energy are given.", "The remaining notes are on the crystal's structure and ground state.", "The gap of a halide in r²SCAN is typically 25 to 35% too narrow, by our tests."], "caution": "Some of these results are doubtful; see the notes after them.", "values": {"infrared_active_lines": 4, "strongest_line_cm-1": null, "as_calculated_for_the_unstable_structure": {"strongest_line_cm-1": 427, "its_intensity_km_per_mol": 1024, "total_intensity_km_per_mol": 1907, "highest_polar_longitudinal_frequency_cm-1": 492, "lines": [{"frequency_cm-1": -42, "symmetry": "T1g", "relative_intensity": null, "raman_active": false, "kinetic_energy": "F 100%", "motion": "turns YF₆ groups"}, {"frequency_cm-1": 66, "symmetry": "T2g", "relative_intensity": null, "raman_active": true, "kinetic_energy": "Rb 98%"}, {"frequency_cm-1": 72, "symmetry": "T1u", "relative_intensity": 33, "raman_active": false, "kinetic_energy": "Rb 54%, F 34%"}, {"frequency_cm-1": 101, "symmetry": "T2u", "relative_intensity": null, "raman_active": false, "kinetic_energy": "F 100%", "motion": "bends YF₆ groups"}, {"frequency_cm-1": 171, "symmetry": "T1u", "relative_intensity": 50, "raman_active": false, "kinetic_energy": "F 58%, Y 32%", "motion": "bends YF₆ groups"}, {"frequency_cm-1": 199, "symmetry": "T2g", "relative_intensity": null, "raman_active": true, "kinetic_energy": "F 98%", "motion": "bends YF₆ groups"}, {"frequency_cm-1": 243, "symmetry": "T1u", "relative_intensity": 4, "raman_active": false, "kinetic_energy": "Na 83%, Y 16%"}, {"frequency_cm-1": 400, "symmetry": "Eg", "relative_intensity": null, "raman_active": true, "kinetic_energy": "F 100%", "motion": "stretches Y–F antisymmetrically"}, {"frequency_cm-1": 427, "symmetry": "T1u", "relative_intensity": 100, "raman_active": false, "kinetic_energy": "F 78%, Y 21%", "motion": "stretches Y–F antisymmetrically"}, {"frequency_cm-1": 500, "symmetry": "A1g", "relative_intensity": null, "raman_active": true, "kinetic_energy": "F 100%", "motion": "stretches Y–F symmetrically"}]}}, "structure": {"cell": {"a": 8.829}, "sites": [["Rb", "8c", 0.25, 0.25, 0.25], ["Na", "4a", 0, 0, 0], ["Y", "4b", 0.5, 0.5, 0.5], ["F", "24e", 0.2554, 0, 0]], "relaxed_in": "r²SCAN", "starting_structure": "a measured one from the Crystallography Open Database"}, "ground_state": {"method": "r²SCAN", "program": "dft", "energy_above_hull_meV_per_atom": 3, "magnetic_order": "none"}, "notes_on_the_results": {"notes": ["No line or strength counts as a value, since the structure is unstable.", "The Born charges, as means over directions and each element's atoms, are 1.20 for Rb, 1.12 for Na, 3.33 for Y and −1.14 for F. A line's dipole needn't follow from the mean Born charges, since their principal values run from −1.54 to −0.95 for F. A flat surface's strongest phonon polariton, at which the permittivity is −1, lies at 470 cm⁻¹.", "An imaginary frequency means that in r²SCAN the crystal would distort along that vibration. Moving the atoms along the vibration at 42i cm⁻¹ would lower the space group to I4/m, R-3 or C2/m, or further, depending on how its components are combined."]}, "run_times": {"this_property": ["r²SCAN DFPT Γ-point phonons, permittivity and Born charges with their ground state (10 atoms, 4×4×4 k-mesh, further k-points of its own for the field's response): 34 s on 4 vCPUs (AMD EPYC)."]}}